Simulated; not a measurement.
{"formula": "V6MnGa", "space_group": "Pm-3", "property": "electric field gradients and quadrupole couplings", "method": {"name": "r²SCAN", "program": "dft", "known_error": "In our tests on 74 crystals, none a known magnet or with a U, 83 quadrupole couplings lay typically 10% from the measured ones, but small ones can be far off, and in four salts with nearly degenerate d orbitals Fe's Mössbauer splittings were mostly 1.6 to 3 times too large."}, "notes": ["The gradients are for atoms at rest. Vzz is the tensor's principal value of largest size. A coupling is the size of eQVzz/h, for the isotope's tabulated quadrupole moment Q (Stone, IAEA, INDC(NDS)-0833, 2021).", "The gradients are those of the magnetic state, whose order, uneven filling of the orbitals or slight distortion can give a site a gradient or an asymmetry that the structure's symmetry forbids. Where it makes a site's atoms differ, the largest is given. An NQR line leaves out the hyperfine field of that order, which would split it.", "The remaining notes are on the crystal's structure and ground state.", "r²SCAN can give a metal moments that are too large, or that the real one lacks, and can choose the wrong order."], "caution": "Some of these results are doubtful; see the notes after them.", "structure": {"cell": {"a": 4.725}, "sites": [["V", "6f", 0.2433, 0, 0.5], ["Mn", "1a", 0, 0, 0], ["Ga", "1b", 0.5, 0.5, 0.5]], "relaxed_in": "r²SCAN", "starting_structure": "a calculated one from the Open Quantum Materials Database"}, "values": {"sites": {"V": {"Vzz_1e21_V_per_m2": 3.77, "asymmetry": 0.98, "isotope": "51V", "quadrupole_coupling_size_MHz": 4.74, "highest_NQR_line_MHz": 0.911}, "Mn": {"Vzz_1e21_V_per_m2": 0.0}, "Ga": {"Vzz_1e21_V_per_m2": 0.0}}}, "ground_state": {"method": "r²SCAN", "program": "dft", "energy_above_hull_meV_per_atom": 27, "magnetic_order": "ferrimagnetic"}, "notes_on_the_results": {"notes": ["By Löwdin's projections, V's d orbitals hold 4.03 electrons, and dxy + dx²−y² − (dxz + dyz)/2 − dz² is −0.25, with z along the axis of Vzz. These counts move charge from anions to cations, so they compare only between sites with like neighbours, and to about 0.03 electron. A positive imbalance makes Vzz more positive, but uneven p orbitals, which aren't counted, often outweigh it.", "Where the asymmetry is near 1, Vzz's sign and axis say little."]}, "run_times": {"this_property": ["r²SCAN single point with electric field gradients, 2 runs (8 atoms, spin-polarised): 25 s (2,000 k-points) and 35 s (3,456 k-points) on 16 vCPUs (AMD EPYC).", "r²SCAN single point (8 atoms, 864 k-points, spin-polarised): 43 s on 4 vCPUs (AMD EPYC).", "Together these used 19 vCPU-minutes."]}}